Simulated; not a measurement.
{"property": "XPS core-level shifts at a defect", "host": "wurtzite GaN", "formula": "GaN", "space_group": "P6_3mc", "defect": "Al on a site of Ga next to Zn on a site of Ga", "symbol": "Al_Ga–Zn_Ga(-1)", "charge": -1, "series": ["Core-level shifts of Al in wurtzite GaN", "Core-level shifts of Zn in wurtzite GaN", "Core-level shifts of the host's atoms around a guest on a site of Ga next to Zn on a site of Ga in wurtzite GaN"], "method": "Every value is calculated by DFT, and not measured, in the plane-wave PAW program VASP 6.6.1. The cell has 156 sites, on a lattice from r²SCAN in our DFT code, with one mean-value k-point, a cutoff of 410 eV, a finer grid for the density than usual and the PAW files Al_GW, Ga_d_GW, N and Zn. The start is the lowest state of this charge in an earlier search of many sites, shapes and spins, in r²SCAN and HSE06. Its relaxation is in the meta-GGA r²SCAN, as a closed shell. That state's bonds, charges and core levels are used to choose at most three atoms, within 5.5 Å of the defect. On that structure, r²SCAN, the screened hybrid HSE06 and the GGA PBEsol give each one's binding energy as the difference of two total energies (ΔSCF), without and with a whole core hole. Its electron leaves the cell, the valence electrons relax, and the atoms and the other core electrons are held. The hole has no spin, and there is no spin–orbit coupling. Such an energy holds a constant of the PAW file, so only its shift is given, from a reference in the same supercell. Our own code aligns each cell with the perfect one by its far atoms' core levels, and takes out the potential of a charged defect's images, as Kumagai and Oba's point charges (Phys. Rev. B 89, 195205) in the crystal's calculated static permittivity. Bader charges are from critic2, with the smooth valence density summed in the whole density's basins, so they can differ from all-electron ones. The warm-ups start from neutral atoms' density, which in a charged cell draws a harmless warning from VASP's mixer (BRMIX).", "definitions": "A positive shift is to a higher binding energy. It's that between two peaks of one sample, with one Fermi level, in the limit of few defects. A defect that moves the Fermi level also moves all the peaks together, which isn't counted. A charged defect's own potential is counted, with no screening by free carriers or by a nearby defect of the other sign. The initial-state part is from the Kohn–Sham core level in the ground state, and the screening part is the rest, which is negative where the electrons screen the hole better than at the reference. The final state is the one that an SCF with a closed shell reached, and there are no satellites, widths or intensities. Few atoms lie beside a dilute defect, so a shift doesn't show that its peak could be seen. A small v is a vacancy.", "lab_check": "This method missed its lab check, whose mark was a mean miss of 25%. On 36 shifts of a host's atom with one or two known bonds changed, r²SCAN's mean miss was 0.63 eV, or 56% of the measured shifts' mean size (59% in HSE06 and 52% in PBEsol). Of the 34 that were measured at 0.3 eV or more, it gave 33 the right sign and 1 almost no shift, but it gave the smaller shift of Si–H in silicon the wrong sign. All are lines of O, C, Si, Ge or As, so no metal's line was checked, and none was measured at a lone defect in a bulk crystal. They are of the same bond at a surface, at an interface or in a film, where its strain, screening and charge differ. Our shift was too large in 13 of the 14 where our defect was charged (mostly O–H), and too small in 15 of the 22 where it was neutral. On 6 shifts between two forms of a guest, mostly in heavily doped or implanted samples, r²SCAN's mean miss was 2.55 eV (89%), with every sign right. Most of that miss is from two shifts in SiO₂ between forms of opposite charge, which it made about 2.5 times too large.", "known_error": "In our tests in r²SCAN, a cell about twice as large moved 35 shifts at 16 charged defects by a mean 0.02 eV (1.5% of their mean size) and at most 0.08, and 12 shifts at 6 neutral ones by a mean 0.04 eV (6%) and at most 0.15, at a deep defect in silicon. A cutoff of 600 eV with harder PAW files for the light elements moved 20 shifts by a mean 0.01 eV (0.7%). Like atoms' core levels in the perfect cells differ by up to 0.04 eV, and mostly by under 0.01, so a shift of under 0.1 eV means little. Searching 61 defects again, with three times the random moves, found a lower state at 7 of their 183 stable charges (4%).", "notes": ["In our tests on a few gas molecules, the frozen core of this PAW file for Al put two Al 2p shifts a mean 0.15 eV (12%) off all-electron ΔSCF's in PySCF."], "lines": [{"line": "Al 2p", "atom": "Al1", "which": "the defect's own Al", "neighbours_in_r²SCAN": "4 N at 1.85 to 1.91 Å", "Bader_charge_in_r²SCAN_e": 2.41, "against": "the line of Al_Ga(0) in the same crystal", "shift_eV": {"r²SCAN": -0.53, "HSE06": -0.54, "PBEsol": -0.51}, "agreement_between_methods": "The three methods agree on the sign. They span 0.03 eV, or 6% of their mean size.", "parts_in_r²SCAN_eV": {"initial_state": -0.52, "screening": -0.01}, "alignment_and_images_included_in_r²SCAN_eV": -0.36, "reference_sites_in_r²SCAN": [{"neighbours": "4 N at 1.89 to 1.90 Å", "Bader_charge_e": 2.41}]}, {"line": "Zn 2p", "atom": "Zn2", "which": "the defect's own Zn", "neighbours_in_r²SCAN": "4 N at 2.02 to 2.03 Å", "Bader_charge_in_r²SCAN_e": 1.1, "against": "the line of Zn_Ga(-1) in the same crystal", "shift_eV": {"r²SCAN": 0.04, "HSE06": 0.04, "PBEsol": 0.04}, "agreement_between_methods": "The three methods agree that it's within 0.1 eV of zero. They span 0.00 eV.", "parts_in_r²SCAN_eV": {"initial_state": 0.03, "screening": 0.01}, "alignment_and_images_included_in_r²SCAN_eV": 0.0, "reference_sites_in_r²SCAN": [{"neighbours": "4 N at 2.02 Å", "Bader_charge_e": 1.1}]}, {"line": "N 1s", "atom": "N3", "which": "the N whose bonds the defect changes most, or one of several such, which is on or near a site of its own, 1.9 Å from the nearest part of the defect", "neighbours_in_r²SCAN": "1 Al at 1.85 Å, 2 Ga at 1.91 to 1.92 Å and 1 Zn at 2.03 Å", "Bader_charge_in_r²SCAN_e": -1.81, "against": "the line of N in the perfect crystal", "shift_eV": {"r²SCAN": -0.98, "HSE06": -1.02, "PBEsol": -0.96}, "agreement_between_methods": "The three methods agree on the sign. They span 0.06 eV, or 6% of their mean size.", "parts_in_r²SCAN_eV": {"initial_state": -1.12, "screening": 0.14}, "alignment_and_images_included_in_r²SCAN_eV": -0.37, "reference_sites_in_r²SCAN": [{"neighbours": "4 Ga at 1.95 Å", "Bader_charge_e": -1.61}]}], "structure_in_r²SCAN": {"shape": "One Al lies on a 4-fold site of Ga, with 4 N at 1.85 to 1.91 Å. One Zn lies on a 4-fold site of Ga, with 4 N at 2.02 to 2.03 Å. Those two atoms are 3.16 Å apart.", "largest_force_eV_per_Å": 0.01, "triplet_above_the_closed_shell_at_this_structure_and_k_point_eV": 3.08, "nearest_and_most_shifted_atoms": {"columns": "atom, x, y and z (Å from the defect's middle), Bader charge (e), and initial-state shift (eV; Al 2p, Ga 2p, N 1s and Zn 2p) from its own site in the perfect crystal, or for one of the defect's own atoms from its reference", "rows": ["Al1 -0.794 -1.367 -0.008 +2.41 -0.52", "Zn2 0.794 1.367 0.008 +1.10 +0.03", "N3 -0.852 0.374 -0.642 -1.81 -1.12", "N4 0.758 -2.273 -0.620 -1.81 -0.54", "N5 -2.343 -2.288 -0.616 -1.80 -0.53", "N6 -0.792 -1.381 1.898 -1.80 -0.54", "N7 2.453 0.427 -0.658 -1.61 -0.88", "N8 0.802 1.378 2.029 -1.61 -0.85", "N9 0.802 3.277 -0.658 -1.61 -0.84", "Ga10 -0.791 0.454 -2.559 +1.61 -0.47", "Ga11 -2.364 1.358 -0.006 +1.61 -0.48", "Ga12 -0.778 0.459 2.581 +1.61 -0.46", "Ga13 -2.372 -2.293 -2.575 +1.61 -0.25", "Ga14 2.385 -1.365 -0.004 +1.61 -0.47", "Ga15 0.798 -2.290 -2.579 +1.61 -0.27", "Ga16 2.384 0.467 2.591 +1.61 -0.47"]}, "references": {"Al_Ga(0)": "One Al lies on a 4-fold site of Ga, with 4 N at 1.89 to 1.90 Å.", "Zn_Ga(-1)": "One Zn lies on a 4-fold site of Ga, with 4 N at 2.02 Å."}, "primitive_cell_Å": ["3.1839 0.0000 0.0000", "-1.5920 2.7574 0.0000", "0.0000 0.0000 5.1846"], "supercell_matrix": [[3, -1, 1], [-2, -3, 2], [1, -2, -2]], "nearest_image_Å": 12.6}, "run_times": ["r²SCAN relaxation in VASP, with core levels and a triplet's single point, 3 runs (156 atoms): 846 to 1,264 s each on 16 vCPUs (AMD EPYC).", "r²SCAN relaxation of the perfect cell in VASP, with core levels (156 atoms): 701 s on 16 vCPUs (AMD EPYC).", "r²SCAN single point in VASP, and its Bader charges in critic2, 4 runs (156 atoms): 572 to 752 s each on 16 vCPUs (AMD EPYC, Intel Xeon).", "r²SCAN single points without a core hole and with each, in VASP, from a semilocal warm-up, 4 runs (156 atoms): 733 to 2,181 s each on 16 vCPUs (AMD EPYC).", "HSE06 single point without a core hole, in VASP, from a semilocal warm-up, 4 runs (156 atoms): 2,402 to 3,391 s each on 16 vCPUs (AMD EPYC).", "HSE06 single point with a core hole, in VASP, from a semilocal warm-up, 6 runs (156 atoms): 1,786 to 2,897 s each on 16 vCPUs (AMD EPYC, Intel Xeon).", "PBEsol single points without a core hole and with each, in VASP, from a semilocal warm-up, 4 runs (156 atoms): 486 to 827 s each on 16 vCPUs (AMD EPYC).", "PBEsol single point without a core hole, in VASP, from a semilocal warm-up (156 atoms): 181 s on 16 vCPUs (Intel Xeon)."]}